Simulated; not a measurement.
{"material": "amorphous Ta₅₉La₄₁ oxide", "family": "amorphous high-κ oxides", "design": {"base": "Ta", "second": "La", "second_percent": 41, "third": null, "third_percent": 0, "fourth": null, "fourth_percent": 0, "nitrogen": 0}, "nominal_atomic_percent": {"La": 13.27, "O": 67.64, "Ta": 19.09}, "method": "One cell of this glass, which learned potentials quenched from the melt and DFT then relaxed. One cell's values scatter about the glass's. Springs kept the hot anions from pairing. So fast a quench leaves more disorder than a real glass has, and the composition may really crystallise or unmix. VASP then calculated the cells in r²SCAN+rVV10 at one k-point, without spin. A cell counts as relaxed if no force is over 0.15 eV/Å. A learned potential proposes how the ions follow a strain or a field, and directions in which it slides are pinned. That can leave one cell's modulus a fifth too high. The moduli are Voigt's averages, an upper bound. Neighbours are counted within 1.32 times the cation's usual distance to its three nearest anions, and their means are over the cations. The mean bond length averages each kind of bond's median. The formation energy is from the elements' crystals and molecules, whose runs had their own cutoff and k-meshes, with no correction. The electrons' responses are plain r²SCAN's. The spectrum is of independent electrons on a finer mesh, with the empty bands raised by HSE06's shift. Tauc's line is fitted where α is 30,000 to 200,000 per cm, and no gap is given where it ends well below the cells' lowest transitions. The index is at 633 nm, from ε∞ in a finite field, with that spectrum's dispersion.", "check_against_measurements": {"summary": "Against measurements on dense films and bulk glasses of oxides and oxynitrides, this method's mean error, and its root-mean-square error in a change, were: density 1% low and 5% (45 cases); Young's modulus 18% low and 21% (29 cases); index 1% high and 3% (34 cases); dielectric constant κ 3% low and 37% (76 cases); Tauc gap 13% low and 23% (31 cases, and 1 with no value). Over amorphous materials of all sorts, they were 1% high and 2% for 50 bond lengths, and 1% high and 13% for 53 coordination numbers. No formation energy or thermal conductivity was compared.", "properties": {"density": {"bar": "met", "least_change_taken_as_resolved": "12%"}, "Young's modulus": {"bar": "missed, with an error in a change of 21% (23% among films), against a bar of 11% and 64% for predicting no change", "least_change_taken_as_resolved": "26%"}, "refractive index": {"bar": "missed, with an error in a change of 4.1% among films, against a bar of 3.5% and 19% for predicting no change", "least_change_taken_as_resolved": "7%"}, "dielectric constant κ": {"bar": "missed, with an error in a change of 37% (45% among films), against a bar of 15% and 90% for predicting no change", "least_change_taken_as_resolved": "57%"}, "Tauc gap": {"bar": "missed, with an error in a change of 23%, against a bar of 9% and 39% for predicting no change", "least_change_taken_as_resolved": "26%"}, "mean bond length": {"bar": "missed, with an error in a change of 2.7% among films, against a bar of 2% and 22% for predicting no change", "least_change_taken_as_resolved": "4%"}, "mean coordination number": {"bar": "missed, with an error in a change of 13% (15% among films), against a bar of 10% and 69% for predicting no change", "least_change_taken_as_resolved": "17%"}}}, "known_limit": "In the comparison with measurements, five of nine films with much La or Zr had a calculated κ of 1.6 to 1.8 times the measured one, though two of LaLuO₃ had a third too little. So a rise in κ that comes from adding either may not be real.", "atoms_in_the_cell": {"La": 13, "O": 67, "Ta": 19}, "density_g_per_cm3": 7.192, "youngs_modulus_gpa": 86.021, "mean_coordination": 6.219, "mean_bond_length_angstrom": 2.213, "formation_energy_ev_per_atom": -3.361, "static_dielectric_constant": 20.266, "refractive_index": 2.051, "tauc_gap_ev": 4.938, "bulk_modulus_gpa": 74.309, "shear_modulus_gpa": 32.906, "electronic_dielectric_constant": 4.061, "hse06_gap_between_levels_at_gamma_ev": 4.865, "failures": [], "structure_from_the_learned_potential": {"cubic_cell_side_angstrom": 11.41, "positions_angstrom": {"La": [[1.983, 8.071, 2.416], [9.492, 1.582, 8.463], [10.981, 5.842, 7.848], [9.328, 10.027, 2.66], [7.675, 2.952, 1.257], [8.299, 7.257, 5.699], [7.385, 2.467, 5.691], [2.705, 3.649, 2.523], [5.202, 7.192, 8.373], [8.966, 6.366, 2.211], [1.332, 0.752, 9.991], [5.23, 2.805, 8.975], [5.716, 9.019, 3.077]], "O": [[2.555, 1.216, 0.72], [0.495, 9.895, 3.077], [6.161, 0.494, 9.545], [9.794, 4.05, 9.401], [2.48, 8.19, 4.819], [4.732, 10.743, 11.394], [0.56, 2.275, 7.993], [9.147, 8.161, 3.615], [6.844, 8.621, 7.075], [0.545, 6.563, 5.758], [4.268, 7.499, 1.946], [10.582, 0.672, 3.58], [1.843, 9.916, 7.471], [7.718, 3.009, 8.039], [3.942, 8.894, 9.628], [7.196, 4.843, 5.437], [9.712, 4.353, 0.843], [3.207, 7.666, 7.063], [7.127, 3.703, 10.519], [3.074, 6.423, 9.392], [11.132, 10.267, 5.854], [5.714, 6.875, 10.828], [3.93, 4.974, 0.369], [9.65, 5.592, 4.374], [8.278, 0.936, 11.304], [0.66, 7.984, 8.849], [3.0, 3.519, 9.57], [6.854, 7.556, 1.466], [1.653, 9.919, 10.694], [6.923, 9.544, 10.341], [0.032, 6.549, 2.617], [5.552, 3.166, 4.246], [3.813, 1.489, 3.174], [6.055, 5.087, 8.487], [6.425, 6.879, 4.015], [7.476, 9.979, 4.653], [9.11, 8.332, 0.611], [2.97, 1.637, 6.712], [3.51, 0.72, 9.257], [4.412, 5.746, 5.755], [3.605, 10.198, 2.366], [2.171, 5.735, 3.976], [7.648, 0.174, 7.063], [10.96, 2.069, 10.749], [5.784, 1.279, 1.093], [2.056, 4.801, 6.968], [1.312, 4.068, 0.5], [8.186, 6.51, 10.038], [0.191, 3.707, 3.231], [0.833, 1.575, 5.125], [1.903, 7.229, 0.154], [5.487, 0.495, 5.316], [8.74, 5.675, 7.54], [4.907, 9.301, 5.25], [0.594, 5.221, 9.879], [2.496, 10.854, 4.98], [10.091, 8.176, 7.204], [9.677, 1.995, 6.064], [10.771, 10.845, 8.741], [2.82, 3.289, 4.846], [6.889, 5.048, 1.705], [5.221, 2.774, 6.715], [7.195, 10.359, 1.639], [11.38, 3.913, 5.685], [4.716, 10.257, 7.5], [8.821, 2.754, 3.571], [4.582, 5.066, 2.806]], "Ta": [[5.316, 6.109, 1.207], [7.856, 4.733, 9.014], [5.658, 5.195, 4.464], [10.973, 3.904, 10.991], [10.47, 2.465, 4.413], [6.545, 10.347, 6.233], [2.141, 8.259, 10.052], [2.488, 4.996, 10.486], [6.785, 11.297, 0.054], [3.957, 0.432, 1.588], [4.647, 10.744, 9.391], [4.26, 1.982, 5.249], [7.525, 7.916, 11.101], [2.533, 6.306, 5.801], [0.071, 5.45, 4.143], [11.362, 9.458, 7.68], [1.541, 2.89, 6.516], [3.228, 9.445, 6.095], [0.66, 11.087, 4.514]]}}, "structure_relaxed_by_dft": {"cubic_cell_side_angstrom": 11.34, "positions_angstrom": {"La": [[1.965, 8.028, 2.355], [9.394, 1.511, 8.468], [10.9, 5.778, 7.778], [9.312, 10.022, 2.608], [7.603, 2.961, 1.378], [8.237, 7.17, 5.623], [7.3, 2.478, 5.724], [2.619, 3.563, 2.502], [5.233, 7.22, 8.349], [9.031, 6.389, 2.105], [1.307, 0.648, 9.986], [5.068, 2.845, 8.904], [5.729, 8.954, 3.01]], "O": [[2.503, 1.231, 0.754], [0.498, 9.834, 3.043], [6.105, 0.617, 9.524], [9.674, 3.981, 9.405], [2.552, 8.106, 4.738], [4.693, 10.701, 0.003], [0.508, 2.219, 7.996], [9.05, 8.143, 3.54], [6.843, 8.576, 6.976], [0.599, 6.514, 5.718], [4.277, 7.462, 1.789], [10.545, 0.692, 3.547], [1.842, 9.756, 7.416], [7.562, 2.957, 8.154], [3.859, 8.869, 9.588], [7.203, 4.819, 5.292], [9.65, 4.293, 0.897], [3.332, 7.568, 6.953], [7.047, 3.965, 10.691], [3.027, 6.389, 9.272], [11.049, 10.187, 5.825], [5.687, 6.942, 10.716], [4.081, 4.87, 0.13], [9.589, 5.573, 4.294], [8.239, 1.027, 11.285], [0.618, 7.904, 8.836], [2.844, 3.446, 9.457], [6.888, 7.383, 1.404], [1.575, 9.737, 10.828], [6.794, 9.568, 10.161], [0.052, 6.555, 2.593], [5.499, 3.121, 4.152], [3.777, 1.436, 3.195], [5.977, 5.082, 8.465], [6.332, 6.971, 4.045], [7.492, 10.052, 4.554], [9.092, 8.375, 0.558], [2.975, 1.641, 6.747], [3.463, 0.652, 9.196], [4.406, 5.587, 5.424], [3.565, 10.1, 2.367], [2.134, 5.66, 3.887], [7.654, 0.18, 7.079], [10.93, 2.007, 10.736], [5.757, 1.269, 1.168], [2.118, 4.748, 6.93], [1.318, 4.077, 0.519], [8.151, 6.576, 9.921], [0.173, 3.656, 3.24], [0.775, 1.542, 5.191], [1.934, 7.004, 0.152], [5.511, 0.556, 5.364], [8.648, 5.591, 7.506], [4.93, 9.35, 5.152], [0.546, 5.165, 9.813], [2.5, 10.816, 4.991], [10.019, 8.068, 7.137], [9.582, 2.039, 6.096], [10.708, 10.729, 8.739], [2.72, 3.207, 4.82], [6.764, 5.012, 2.187], [5.146, 2.875, 6.654], [7.172, 10.196, 1.501], [11.307, 3.918, 5.69], [4.725, 10.154, 7.456], [8.713, 2.679, 3.589], [4.379, 5.056, 2.64]], "Ta": [[5.298, 6.053, 1.14], [7.779, 4.709, 9.02], [5.778, 5.13, 4.137], [10.902, 3.849, 10.949], [10.389, 2.454, 4.43], [6.565, 10.316, 6.157], [2.107, 8.148, 10.027], [2.468, 4.968, 10.404], [6.737, 11.305, 0.034], [3.911, 0.404, 1.593], [4.669, 10.658, 9.328], [4.203, 1.982, 5.219], [7.488, 7.964, 10.987], [2.64, 6.2, 5.709], [0.1, 5.432, 4.136], [11.277, 9.357, 7.625], [1.524, 2.869, 6.552], [3.262, 9.36, 6.034], [0.668, 11.019, 4.5]]}}, "run_times": ["melt and quench on the learned potential PET-MAD-S 1.6, 6 runs (98 to 99 atoms): 5,166 to 6,455 s each on 4 vCPUs (Intel Xeon).", "r²SCAN+rVV10 relaxation in VASP, 6 runs (98 to 99 atoms): 537 to 20,572 s each on 16 vCPUs (AMD EPYC, Intel Xeon).", "r²SCAN response to a field in VASP, 4 runs (99 atoms): 1,926 to 4,136 s each on 16 vCPUs (AMD EPYC).", "r²SCAN+rVV10 force constants in VASP, 4 runs (99 atoms): 919 to 2,140 s each on 16 vCPUs (AMD EPYC, Intel Xeon).", "r²SCAN+rVV10 elastic constants in VASP, 6 runs (98 to 99 atoms): 1,177 to 3,956 s each on 16 vCPUs (AMD EPYC, Intel Xeon).", "HSE06 levels in VASP, 4 runs (99 atoms): 327 to 465 s each on 16 vCPUs (AMD EPYC).", "r²SCAN optical spectrum in VASP, 4 runs (99 atoms): 550 to 1,857 s each on 16 vCPUs (AMD EPYC, Intel Xeon)."]}